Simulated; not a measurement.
{"formula": "Ti2VCo3", "space_group": "P-3m1", "property": "relaxed structure and formation energy", "method": {"name": "r²SCAN", "program": "dft", "known_error": "On magnetic metals in our tests, it missed measured formation enthalpies by 0.08 eV per atom and volumes by 2% on average. Its competing phases and elements may have used any of our builds. Put on one zero, their energies agreed within 0.13 meV per atom in nine of ten, but about one magnetic run in fifty ended in another state."}, "notes": ["A learned potential took the relaxation's first steps, and DFT finished it. No distortion of lower symmetry was looked for, except any that an order of spins or orbitals brings, so the crystal may be unstable against one.", "The hull is built from a list of measured and predicted phases of these elements, in the same method. Most of those were relaxed by a learned potential and then loosely by DFT, which in a few left the potential's cell as it was.", "In our tests the cohesive energies of 22 transition metals missed by 0.4 eV per atom on average, and a compound carries its elements' errors in proportion.", "The states at the Fermi level are averaged over about 0.1 eV.", "A label such as Co1 counts that element's sites, in the structure's order.", "The formation energy is relative to ω-Ti (lower in r²SCAN than its usual form), bcc V and ferromagnetic fcc Co (lower in r²SCAN than its usual form).", "r²SCAN puts the magnetic metals Cr, Fe and Co too low in energy beside many of their compounds, so one that has been made can seem unstable, most of all where that element is among its competing phases. In our tests, the formation energies of CoSb, Co₂P, Zr₂Co, HfCo₂, FeGe, FeSi and Cr₃Si lay about 0.1 to 0.2 eV per atom above measured ones, but those of Pt's alloys with Cr or Fe (CrPt₃, FePt, FePt₃ and Fe₃Pt) lay about as far below.", "r²SCAN can give a metal moments that are too large, or that the real one lacks, and can choose the wrong order."], "values": {"formation_energy_eV_per_atom": -0.318, "energy_above_hull_meV_per_atom": 6, "cohesive_energy_eV_per_atom": 5.02, "band_gap_eV": 0.0, "states_at_fermi_level_per_eV_per_atom": 0.7, "unenhanced_sommerfeld_coefficient_mJ_per_K2_per_mol_of_atoms": 1.66, "density_g_per_cm3": 6.94, "volume_Å3_per_atom": 12.9, "magnetic_order": "ferromagnetic", "kind_of_order_is_decided_in_this_method": true, "net_moment_μB_per_formula_unit": 4.05, "dimensions_of_bonding": 3, "is_polar": false, "nearest_neighbours_Å": {"Ti–Co": 2.52, "V–Co": 2.56}, "neighbours": {"Ti": "8 Co at 2.52 to 2.60 Å, 3 V at 2.93 Å and 3 Ti at 3.02 Å", "V": "8 Co at 2.56 Å and 6 Ti at 2.93 Å", "Co1": "2 V at 2.56 Å, 6 Ti at 2.58 Å and 6 Co at 2.95 Å", "Co2": "5 Ti (1 at 2.52, 3 at 2.54 and 1 at 2.60 Å), 3 V at 2.56 Å and 6 Co (3 at 2.95 and 3 at 2.97 Å)"}, "lowest_mixture_of_other_formulas": [{"formula": "TiCo", "space_group": "Pm-3m", "share_of_atoms": 0.667, "formation_energy_eV_per_atom": -0.408, "structure_is_from": "the Materials Project"}, {"formula": "VCo", "space_group": "Pm-3m", "share_of_atoms": 0.333, "formation_energy_eV_per_atom": -0.155, "structure_is_from": "the Materials Project"}], "energy_above_that_mixture_meV_per_atom": 6}, "structure": {"cell": {"a": 4.177, "c": 5.124}, "sites": [["Ti", "2d", "1/3", "2/3", 0.3233], ["V", "1a", 0, 0, 0], ["Co", "1b", 0, 0, 0.5], ["Co", "2d", "1/3", "2/3", 0.8311]], "relaxed_in": "r²SCAN", "before_relaxation": {"source": "a calculated one from the Alexandria database", "space_group": "P-3m1", "cell": {"a": 4.173, "c": 5.126}, "sites": [["Ti", "2d", "1/3", "2/3", 0.3251], ["V", "1a", 0, 0, 0], ["Co", "1b", 0, 0, 0.5], ["Co", "2d", "1/3", "2/3", 0.8333]]}}, "notes_on_the_results": {"notes": ["Another structure of this formula, one from our own calculations in space group P6_3/mmc, lies 88 meV per atom above the crystal."]}, "run_times": {"relaxation_and_ground_state": ["The learned potential PET-OMat, first guess at the structure, which DFT may not use (6 atoms): 8 s on 4 vCPUs (AMD EPYC).", "r²SCAN single point, 10 runs: from 6 s (6 atoms, 144 k-points, spin-polarised) to 31 s (6 atoms, 800 k-points, spin-polarised, light settings) on 4 vCPUs (AMD EPYC), summing to 2.9 min.", "r²SCAN single point, 11 runs (12 atoms, spin-polarised): from 8 s (400 k-points, light settings) to 23 s (560 k-points) on 16 vCPUs (AMD EPYC), summing to 2.8 min.", "r²SCAN relaxation, 5 runs (spin-polarised): from 8 s (6 atoms, 486 k-points, 5 steps) to 32 s (12 atoms, 240 k-points, 5 steps) on 16 vCPUs (AMD EPYC), summing to 1.8 min.", "r²SCAN single point with band energies (6 atoms, 1,152 k-points, bands at 330 k-points, spin-polarised): 12 s on 16 vCPUs (AMD EPYC).", "Together these used 88 vCPU-minutes."]}}